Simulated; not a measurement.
{"formula": "AgGaTe2", "space_group": "I-42d", "property": "relaxed structure and ground state", "method": {"name": "r²SCAN", "program": "dft", "spin_orbit_shift_from": {"band gap": "r²SCAN+SOC", "formation energy": "r²SCAN+SOC"}, "in_general": "The crystal is relaxed with density functional theory in a plane-wave PAW code, using r²SCAN, a meta-GGA functional, with spin. DFT starts from a learned potential's guess (PET-MAD or PET-OMat) where that lies near the starting structure, and from the starting structure too where the guess goes far. A few collinear magnetic orders are tried wherever a moment survives, and the relaxation keeps the starting symmetry unless such an order lowers it. All this is at 0 K, for perfectly ordered crystals, without zero-point energy, spin–orbit coupling, a Hubbard U or long-range dispersion forces."}, "structure": {"cell": {"a": 6.365, "c": 12.123}, "sites": [["Ag", "4a", 0, 0, 0], ["Ga", "4b", 0, 0, 0.5], ["Te", "8d", 0.2694, 0.25, 0.125]], "relaxed_in": "r²SCAN", "starting_structure": "a measured one from the Crystallography Open Database", "before_relaxation": {"space_group": "I-42d", "cell": {"a": 6.288, "c": 11.94}, "sites": [["Ag", "4a", 0, 0, 0], ["Ga", "4b", 0, 0, 0.5], ["Te", "8d", 0.26, 0.25, 0.125]]}}, "values": {"volume_Å3_per_atom": 30.7, "density_g_per_cm3": 5.85, "formation_energy_eV_per_atom": -0.34, "cohesive_energy_eV_per_atom": 2.9, "band_gap_eV": 0.74, "least_direct_gap_eV": 0.74, "formation_energy_with_spin_orbit_eV_per_atom": -0.332, "band_gap_with_spin_orbit_eV": 0.56, "magnetic_order": "none"}, "measured": ["Measured at an unlisted temperature: a = 6.288 Å and c = 11.940 Å (Hahn et al., Zeitschrift für anorganische und allgemeine Chemie, 1953; COD 1509354). The relaxed volume is 4.0% larger. In the measured cell, the relaxed fractional coordinates put every atom within 0.06 Å of its measured place."], "notes_on_the_results": {"notes": ["Relaxed AgGaTe₂: space group I-42d, 8 atoms in the primitive cell, 30.70 Å³ per atom, 5.85 g/cm³", "Neighbours: Ag has 4 Te at 2.79 Å [AgTe₄ tetrahedron, angles 107 to 114°]. Ga has 4 Te at 2.64 Å [GaTe₄ tetrahedron]. Te has 2 Ga at 2.64 Å and 2 Ag at 2.79 Å.", "Formation energy: −0.340 eV per atom, from fcc Ag (space group Fm-3m), α-Ga (space group Cmce) and trigonal Te (space group P3_121).", "Magnetism: no moments survive from a start with parallel spins.", "Band gap (r²SCAN): 0.74 eV, direct, at Γ.", "Band gap in r²SCAN, with spin–orbit coupling: 0.56 eV, against 0.74 eV without it. With it the gap is direct, or nearly so.", "In r²SCAN the coupling raises the formation energy by 0.008 eV per atom, to −0.332."]}, "run_times": {"this_calculation": ["r²SCAN single point, 4 runs (8 atoms): from 6 s (75 k-points) to 37 s (36 k-points, spin-polarised) on 4 vCPUs, summing to 78 s.", "r²SCAN relaxation (8 atoms, 75 k-points, 4 steps): 29 s on 4 vCPUs (Intel Xeon 6975P-C).", "r²SCAN single point with band energies, 2 runs (8 atoms, 5×5×5 k-mesh): 9 s (bands at 3 k-points) and 29 s (bands at 61 k-points) on 4 vCPUs (AMD EPYC).", "r²SCAN+SOC single point with band energies, 2 runs (8 atoms, 75 k-points): 17 s (bands at 9 k-points) and 71 s (with a search for the band edges over many further k-points) on 16 vCPUs (AMD EPYC).", "Together these used 33 vCPU-minutes."]}}